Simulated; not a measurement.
{"formula": "HfMo2O8", "space_group": "C2/c", "property": "point defect", "of": {"defect": "Nb on Hf's site"}, "method": {"name": "r²SCAN supercell at one k-point, searched from several starting structures in PBEsol, relaxed in VASP, given its energies by single points in our DFT code, corrected for its size, and set against HSE06's band edges", "program": "VASP 6.6.1 for the supercells' structures, with our DFT code for their energies, our DFT code for the band edges and the permittivity, and pydefect 0.10.1 for the correction", "known_error": "Twenty donors' levels were 0.15 eV from measured ones on average, but the seven deeper than 0.1 eV were 0.4 off and the worst 1.4; formation energies were 0.5 eV off for Schottky and Frenkel pairs, nearly all in halides, and a like calculation of neutral oxygen vacancies was 0.8 eV off. All those tests but the oxygen vacancies' had VASP's energies for the supercells, and not our DFT code's. The cells weren't relaxed again in our DFT code, which would usually change the energies only slightly. A capture's relaxation and emission peak are more sensitive to that."}, "notes": ["Charges from +1 to −1 were calculated, in a supercell of 88 atoms whose images lie 10.8 Å apart. There, at one mean-value k-point, away from Γ, VASP relaxed nine defect structures with PBEsol, and then, with r²SCAN, the best at each charge that the defect held. A relaxation stops, often at its first step in the second functional, once it is predicted to gain under 4 meV more in the first or 8 meV in the second, and that gain is counted. One that runs out of steps may have up to 50 meV left. The size correction (after Kumagai and Oba) uses a static permittivity of 10.8 to 15.3 by axis.", "Where Nb has a partly filled d or f shell, its levels are less sure, since r²SCAN misplaces such a shell.", "Each charge's spin was chosen in PBEsol, at a k-point that splits degenerate levels, so a higher one may be the true one. Only the nearest neighbours are listed, so longer bonds may be left out. In such a compound of Mo, HSE06's gap may be too wide as well as too narrow, and the levels' depths err with it. The edges' error also passes into the formation energies of charged states, and of those with a shallow or localised carrier.", "The remaining notes are on the crystal's structure and ground state.", "In a wide-gap oxide of Ti, V, Nb, Ta, Mo or W, the gap in r²SCAN is typically 0 to 15% below the measured edge of absorption, by our tests."], "caution": "Some of these results are doubtful; see the notes after them.", "structure": {"cell": {"a": 11.453, "b": 7.882, "c": 7.444, "beta": 122.28}, "sites": [["Hf", "4e", 0, 0.0192, 0.25], ["Mo", "8f", 0.2179, 0.278, 0.7577], ["O", "8f", 0.0931, 0.1127, 0.58], ["O", "8f", 0.1333, 0.4629, 0.6639], ["O", "8f", 0.1451, 0.2034, 0.2873], ["O", "8f", 0.1534, 0.1644, 0.9381]], "relaxed_in": "r²SCAN", "starting_structure": "a calculated one from the Materials Project"}, "values": {"host_band_gap_eV": 4.38, "stable_charges": [1, 0], "further_charges_may_be_stable": true, "transition_levels": [{"charges": "+1/0", "above_valence_band_eV": 3.56, "below_conduction_band_eV": 0.82}], "formation_energy_with_fermi_level_at_valence_band_top_eV": {"+1": -2.31, "0": 1.25}, "formation_energy_with_fermi_level_in_mid_gap_eV": -0.13, "growth_for_these_energies": {"favours_the_defect": "most", "chemical_potentials_from_elements_at_0_K_eV": {"Nb": -6.34, "Hf": -8.36}, "in_equilibrium_with": ["solid HfO₂ from the Materials Project", "solid Mo₉O₂₆ from the Materials Project", "solid Nb₁₂MoO₃₃ (structure by analogy)"]}, "unpaired_electrons": {"+1": 0, "0": 1}, "capture_of_a_carrier": {"charge_before": 0, "captures": "hole", "zero_phonon_line_eV": 3.56, "relaxation_energy_eV": 0.78, "mean_phonon_energy_meV": 75, "huang_rhys_factor": 10.4, "classical_barrier_to_nonradiative_capture_eV": 2.46, "emission_peak_if_radiative_eV": 2.78, "emission_width_at_300_K_eV": 0.6}}, "ground_state": {"method": "r²SCAN", "program": "our DFT code", "energy_above_hull_meV_per_atom": 0, "magnetic_order": "none"}, "notes_on_the_results": {"notes": ["Aligned by the mean electrostatic potential, HSE06's valence-band top lies 0.68 eV below r²SCAN's, and its conduction-band bottom 0.38 eV above r²SCAN's, whose gap is 3.31 eV with the supercell's settings. These values leave out spin–orbit coupling, which hardly changes the ground state's gap. Unless it is said below, a deep level stays put while those edges move, so its depth changes by that edge's shift.", "The formation energies and levels are from single points in our DFT code with r²SCAN, at the same k-point, on the structures that VASP relaxed: the perfect cell's and the defect's at charges of +1, 0 and −1. The elements' energies are our DFT code's too, as the chemical potentials are. The structures, the spins, the orbitals that decide which states count and the relaxation that follows a capture are VASP's. So are r²SCAN's own gap and band edges above, and the energy by which the perfect crystal traps a carrier, which therefore compares only roughly with the energies here.", "At a charge of +1, it has 8 O at 2.03 to 2.26 Å, where Hf had 8 O at 2.11 to 2.29 Å. At a charge of 0, with one unpaired electron and 65% of the atoms' spin on one Mo, it has 8 O at 1.89 to 2.43 Å, where Hf had 8 O at 2.11 to 2.29 Å. At a charge of −1, with two unpaired electrons and 72% of the atoms' spin on two Mo, it has 8 O at 1.89 to 2.44 Å, where Hf had 8 O at 2.11 to 2.29 Å.", "At a charge of 0 the defect can capture a hole from the valence-band top, which frees 3.56 eV. The atoms then move, by 2.2 amu^½ Å in mass-weighted distance, and give 0.78 eV to phonons, so the emission peaks at 2.78 eV. Of that relaxation, 0.23 eV is the correction for the cell's size, mostly for the ions' polarisation beyond it. The motion and its forces are only those within the cell. By the forces that set off that motion, the phonons' mean energy is 75 meV, and so the Huang–Rhys factor is 10. That makes the band 0.57 eV wide at half its height in the cold, and 0.60 eV at 300 K. The two states' parabolas cross 2.5 eV up, which is the classical barrier to capture without light. Any error in HSE06's gap passes into these energies. Stiff modes rule the phonons' mean energy, so the Huang–Rhys factor is a lower bound. The hole is taken from its band's edge, though by this method it first traps itself in this crystal, by 0.54 eV, which would lower the zero-phonon line by as much. In our tests in GaN, this method's emission peaks were 0.15 to 0.9 eV too low.", "At a charge of −1, but for the move of the conduction-band bottom to HSE06's, electrons are bound hardly more deeply than in the perfect crystal, if at all, and may lie on the host. So that charge isn't counted. Whether a charge more negative than 0 is stable isn't known, since that turns on an energy that this method can't give.", "These numbers aren't settled, and are only for information. With the Fermi level at the valence-band top, the formation energy came out at 5.08 eV at a charge of −1. Counted from the valence-band top, the runs put the level (0/−1) at 3.83 eV.", "O₂ is taken as no richer than at 1000 K and 1 bar, and all else is at 0 K. With the Fermi level less than 2.31 eV above the valence-band top its energy is below zero, so it would form until it had pushed the Fermi level back.", "Another form of this crystal is 3 meV per atom lower, so this one may be unstable to a distortion that this supercell can't hold."]}, "run_times": {"this_property": ["Our DFT code, r²SCAN single point, 5 runs: from 14 s (22 atoms, 36 k-points) to 76 s (88 atoms, 1 k-point, spin-polarised, charged cell) on 4 vCPUs, summing to 4.4 min.", "Our DFT code, HSE06 single point with band energies (22 atoms, 3×3×3 k-mesh, bands at 3 k-points): 88 s on 16 vCPUs (AMD EPYC).", "Our DFT code, r²SCAN single point with band energies (22 atoms, 75 k-points, bands at 4 k-points): 17 s on 4 vCPUs (AMD EPYC).", "Our DFT code, r²SCAN DFPT Γ-point phonons, permittivity and Born charges with their ground state (22 atoms, 36 k-points, further k-points of its own for the field's response): 57 s on 16 vCPUs (AMD EPYC).", "pydefect, finite-size charge corrections, 11 runs: 3 to 4 s each on 4 vCPUs (AMD EPYC), summing to 38 s.", "Its runs, timed or not, include those on the perfect crystal, and any on an element, but not those behind its hull of competing phases."]}}